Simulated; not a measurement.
{"formula": "Na2Ba2UO2S4", "space_group": "P-1", "property": "dielectric response", "method": {"name": "r²SCAN perturbation theory, at 0 K", "program": "dft", "known_error": "In our tests against measurements, in r²SCAN, electronic permittivities under 5, in transition metals' compounds, were typically 10% off (4 crystals), and static ones under 20 were 4% off (85, mostly measured at room temperature), but no tested crystal had Pa or a heavier actinide."}, "notes": ["In our tests on crystals that have gaps under 1.5 eV and no Pb or Bi, the electronic permittivity was up to 40% off.", "The indices and the reflectance, at normal incidence, hold well below the gap and above the vibrations, and the polarisability is by Clausius and Mossotti's relation. A single permittivity is a mean over directions, and the single index and the reflectance follow from the mean electronic permittivity. The principal indices are listed lowest first, and the birefringence is their spread.", "Tensors have x along a and y in the plane of a and b, and a Born tensor is that of the atom at its site's listed position, with a row for each direction of the field. An element's sites are numbered in the structure's order.", "The listed frequencies are harmonic, at Γ and transverse, with each degenerate set given once. Stability away from Γ wasn't calculated.", "The values leave out spin–orbit coupling.", "The remaining notes are on the crystal's structure and ground state.", "The gap in r²SCAN is typically 20 to 30% too narrow, by our tests."], "caution": "Some of these results are doubtful; see the notes after them.", "structure": {"cell": {"a": 6.394, "b": 6.744, "c": 6.793, "alpha": 81.21, "beta": 67.13, "gamma": 72.77}, "sites": [["Na", "2i", 0.1291, 0.4063, 0.2104], ["Ba", "2i", 0.4187, 0.8095, 0.3247], ["U", "1a", 0, 0, 0], ["O", "2i", 0.2353, 0.0845, 0.0445], ["S", "2i", 0.1016, 0.1988, 0.6177], ["S", "2i", 0.319, 0.6576, 0.8196]], "relaxed_in": "r²SCAN", "starting_structure": "a measured one from the Crystallography Open Database"}, "values": {"static_permittivity": 12.8, "electronic_permittivity": 4.71, "ionic_permittivity": 8.13, "refractive_index": 2.17, "principal_refractive_indices": [2.007, 2.18, 2.313], "birefringence": 0.306, "reflectance_below_the_gap": 0.136, "electronic_polarisability_Å3_per_formula_unit": 34.0, "static_permittivity_tensor": [[15.3, -0.2, -0.4], [-0.2, 11.4, 1.0], [-0.4, 1.0, 11.9]], "electronic_permittivity_tensor": [[4.21, -0.38, -0.23], [-0.38, 4.9, 0.22], [-0.23, 0.22, 5.02]], "born_charges_e": [{"site": "Na", "mean": 1.19, "tensor": [[1.13, 0.12, 0.09], [0.05, 1.33, -0.2], [0.04, -0.21, 1.12]]}, {"site": "Ba", "mean": 2.75, "tensor": [[3.04, -0.26, -0.15], [-0.1, 2.44, 0.27], [-0.05, 0.28, 2.76]]}, {"site": "U", "mean": 4.55, "tensor": [[4.48, -0.12, -0.12], [-0.29, 4.39, 0.42], [-0.12, 0.45, 4.79]]}, {"site": "O", "mean": -1.83, "tensor": [[-3.05, -0.5, -0.26], [-0.45, -1.13, 0.06], [-0.29, 0.03, -1.32]]}, {"site": "S1", "mean": -2.15, "tensor": [[-1.9, 0.07, 0.11], [0.11, -1.69, 0.4], [0.03, 0.51, -2.85]]}, {"site": "S2", "mean": -2.24, "tensor": [[-1.46, 0.63, 0.28], [0.53, -3.15, -0.75], [0.33, -0.84, -2.11]]}], "infrared_active_frequencies_cm-1": [75, 84, 103, 119, 142, 144, 169, 174, 183, 209, 251, 266, 293, 301, 680], "permittivity_that_each_adds": [2.41, 0.74, 0.66, 0.5, 0.05, 0.08, 0.42, 0.39, 0.53, 0.34, 1.11, 0.57, 0.04, 0.11, 0.18], "other_optical_frequencies_cm-1": [65, 84, 86, 94, 118, 149, 158, 170, 185, 216, 248, 272, 285, 300, 647], "highest_polar_longitudinal_frequency_cm-1": 727}, "ground_state": {"method": "r²SCAN", "program": "dft", "energy_above_hull_meV_per_atom": 0, "magnetic_order": "none"}, "notes_on_the_results": {"notes": ["The least direct gap is only 1.46 eV in r²SCAN, whose gaps are usually too narrow, so the electronic permittivity and the figures that grow with it may be too large. In our tests r²SCAN's ε∞ was 7% above measurement in GaAs, but 29% in Cu₂O, whose band edge has d states.", "Of the 8.13 that the ions add to the mean permittivity, 2.41 comes from the vibration at 75 cm⁻¹ (kinetic energy 68% Na and 20% S), 1.11 from that at 251 cm⁻¹ (76% S and 16% U) and 0.74 from that at 84 cm⁻¹ (54% Ba and 27% U). The polar vibrations' mean frequency, weighted by what each adds and taken over inverse squares, is 107 cm⁻¹.", "The lowest optical vibration's kinetic energy is 37% Na, 34% S and 26% Ba, and the highest one's 87% O and 13% U.", "The structure's symmetry forbids piezoelectricity."]}, "run_times": {"this_property": ["r²SCAN DFPT Γ-point phonons, permittivity and Born charges with their ground state (11 atoms, 120 k-points, 288-point k-mesh for the field's response in a reduced basis, 8×8×8 k-mesh for the sum of the electric susceptibility): 7.3 min on 16 vCPUs (AMD EPYC)."]}}